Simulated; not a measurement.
{"film": "amorphous In–Ga–Zn oxide (In:Ga:Zn = 1:2:1)", "defect": "an oxygen vacancy", "method": "Plane-wave PAW DFT in VASP 6.6.1, with the potentials In_d, Ga_d_GW, Zn, O and H, at 450 eV, in a periodic amorphous cell of about 72 metal atoms, made self-consistent at the one k-point (¼, ¼, ¼). Each run begins with a rough one in PBEsol, which in a charged cell gives a BRMIX warning, as it starts from neutral atoms. Every run is a single point at a structure that r²SCAN relaxed in our DFT code, in a cell that a learned potential had quenched. A defect's structure is a minimum from a search about one site. It needn't be the lowest there, nor its charge the stable one. The cell has one defect for about 100 O, and a uniform background cancels any charge. Its O are matched to the perfect film's by the least movement, which also names any vacant site, and a distance from the defect is from the nearest of that site and its H. r²SCAN and LAK are meta-GGAs, and HSE06 is a screened hybrid. A shift is a core electron's binding energy, as XPS sees it, less its element's mean in the perfect cell. An initial-state shift has no hole, and is that of the depth of r²SCAN's 1s level, for the metals too. A shift with the hole comes from the cost in total energy of taking an electron from one atom's O 1s, In 3d, Ga 2p or Zn 2p shell and out of the cell, while the valence electrons relax, without spin, and the atoms and the other core electrons are held. That cost less the 1s level's depth is set against its mean over eight O, or two atoms of that metal, drawn at random from the perfect cell, and the difference is added to the initial-state shift. A defect's cell is aligned with the perfect one on the levels of the half of the atoms that lie furthest from the defect. The atoms described are any hydroxyl's O, the nearest metal to any H on metal and, where electrons are trapped, the nearby metal or pair of metals whose spheres gain most s electrons in r²SCAN. Beside an H, those must also match the metals that hold the electrons in our DFT code. If that leaves no O or no metal, the most changed one is added, which is that within 4 Å whose 1s level the defect moves most, up or down. In, Ga and Zn count as bonded to O within 2.65, 2.35 and 2.5 Å, and to H within 2.45, 2.2 and 2.25, and H to O within 1.3.", "film's_making": "The film is modelled by 8 cubic, periodic and stoichiometric cells of 171 atoms, with no surface and no hydrogen of their own. A learned potential cooled each from a melt, at 10 K/ps from 1,900 to 700 K, at no pressure. r²SCAN relaxed the cells to zero pressure, though a cube keeps a shear stress of about 1 GPa, and aged them: it put a vacancy (neutral, and +2) or a proton at each O, or a hydride beside each metal atom, relaxed, undid that and relaxed again, and kept any form that was over 0.04 eV lower with no O–O or metal–metal bond. A wider search can still find lower ones. A sputtered or ALD film isn't made so, and its structure may differ.", "known_errors": "An initial-state shift can have the wrong sign beside a defect: in our first 450 or so defects, r²SCAN's hole added 0.4 to 1.0 eV at a hydroxyl, and took 0.3 to 1.0 eV from a metal with trapped electrons, 0.2 ± 0.1 from a hydride's metal and 0.1 ± 0.2 from an O beside a vacancy. Beside a charged defect that was alone, with no free carriers, the shifts would be roughly 0.2 eV higher for each positive charge and lower for each negative one, which can be 100% of them, and that isn't added. The few drawn atoms leave the zero of the shifts with a hole unsure by about 0.04 eV, or 8% of a shift of 0.5 eV. In five defects' cells, a cutoff of 600 eV or four k-points moved r²SCAN's shifts by at most 0.01 eV, or 2% of their mean size. Between gases, such shifts were within about 5% of those of PySCF with all electrons, though each metal had only two or three gases. No larger cell was tried, and no second code has repeated a film.", "lab_check": "Against hydroxyls' measured O 1s shifts in eight crystalline hydroxides and oxyhydroxides, r²SCAN's were 14% (0.16 eV) off on average, mostly too small, which passes our bar of 25%. LAK's and HSE06's were 12% off. In amorphous InGaZnO₄, ZnGa₂O₄ and ZnAl₂O₄, seven separations of O 1s from a metal's line, less the same in that metal's own oxide, were 92% (0.23 eV) off in r²SCAN, which misses that bar, though the sources themselves scatter by 0.1 to 0.3 eV. The shifts of metal–metal bonds in GaSe and InSe had the right sign and were 33% too small, but are too few for a test. No shift at a vacancy or a hydride was checked.", "series": "XPS shifts: oxygen vacancies in amorphous In–Ga–Zn oxide (In:Ga:Zn = 1:2:1)", "cell": {"name": "cell 7, site 89", "atoms_with_no_defect": "In18 Ga36 Zn18 O99", "side_Å": 12.81, "film's_density_g/cm³": 5.66}, "charge": "+2", "metals_about_the_vacant_site_in_the_perfect_film": "In2Ga", "atoms_within_4_Å_of_the_defect_or_described_below,_by_their_numbers_in_this_cell,_xyz_in_Å": "the vacant site: 0.00 0.00 0.00; Ga 28: 2.23 0.77 0.34; In 16: -0.09 -1.42 -1.95; In 12: -1.99 0.78 1.18; O 164: 0.28 -2.62 -0.17; O 91: -2.12 -1.39 1.11; O 159: 1.48 1.90 1.57; Zn 54: -0.56 -2.37 1.74; O 89: -0.10 0.57 -2.94; O 74: -2.26 -1.26 -1.62; O 169: -2.48 1.71 -0.67; O 109: 2.07 -1.05 -2.03; O 146: 2.21 1.98 -0.99; O 167: -1.11 1.53 2.82; O 95: 1.27 -2.23 2.23; O 130: 3.28 -0.57 0.76; In 6: -1.59 2.01 -2.59; Ga 29: -2.95 -2.40 -0.31; Ga 51: 1.96 -3.32 0.94", "atoms": [{"line": "O 1s of atom 130", "is": "the most changed O within 4 Å", "neighbours_(and_how_many_O_each_metal_has)": "Ga at 1.75 Å (3 O), Zn at 1.98 Å (4 O), In at 2.25 Å (6 O)", "from_the_defect_Å": 3.41, "in_the_perfect_film": "Ga at 1.85 Å (4 O), Zn at 1.96 Å (4 O), In at 2.21 Å (6 O)", "moved_from_there_Å": 0.23, "initial-state_shift_in_r²SCAN_eV": 0.6, "of_which_the_change_from_the_perfect_film_eV": 0.75, "shift_with_the_hole_eV": {"r²SCAN": 0.47, "LAK": 0.5, "HSE06": 0.5}}, {"line": "Ga 2p of atom 28", "is": "the most changed metal within 4 Å", "neighbours": "O at 1.75, 1.79 and 1.83 Å; nearest metal Zn at 2.59 Å", "from_the_defect_Å": 2.38, "in_the_perfect_film": "O at 1.82, 1.85, 1.86 and 1.93 Å; nearest metal Zn at 2.68 Å", "moved_from_there_Å": 0.56, "initial-state_shift_in_r²SCAN_eV": 1.18, "of_which_the_change_from_the_perfect_film_eV": 1.28, "shift_with_the_hole_eV": {"r²SCAN": 1.12, "LAK": 1.08, "HSE06": 1.26}}], "other_atoms_within_4_Å": {"columns": "the atom (and its neighbours), its distance from the defect in Å, its initial-state shift in r²SCAN, and the change in that from the perfect film, in eV", "rows": ["In 16 (5 O, was 6 O) 2.41 0.40 0.52", "In 12 (4 O, was 5 O) 2.44 0.69 0.62", "O 164 (In2GaZn) 2.64 -0.12 0.33", "O 91 (InGaZn2) 2.77 0.82 0.38", "O 159 (InGaZn2) 2.87 0.76 0.57", "Zn 54 (5 O, was 4 O) 2.99 0.02 0.09", "O 89 (In2Ga) 3.00 0.11 0.41", "O 74 (InGa2) 3.05 0.04 0.25", "O 169 (In2Ga) 3.08 0.26 0.40", "O 109 (InGaZn) 3.09 -0.02 0.32", "O 146 (Ga2Zn) 3.13 0.45 0.75", "O 167 (In2Zn) 3.40 -0.13 0.46", "O 95 (Ga2Zn) 3.40 0.31 0.09", "In 6 (5 O) 3.64 -0.05 0.11", "Ga 29 (4 O) 3.82 0.25 0.19", "Ga 51 (5 O) 3.97 0.23 0.17"]}, "initial-state_shifts_in_r²SCAN_of_the_cell's_98_O": {"mean_change_from_the_perfect_film_of_the_11_within_4_Å_eV": 0.43, "greatest_eV": {"here": 0.93, "at_the_same_sites_in_the_perfect_film": 0.83}, "number_over_+0.8_eV": {"here": 4, "at_the_same_sites_in_the_perfect_film": 3}}, "rough_addition_to_the_shifts_beside_the_defect_if_it_were_alone,_with_no_background_or_free_carriers,_as_a_point_charge_in_the_film's_calculated_static_permittivity_eV": 0.43, "mean_seconds_for_one_hole_on_16_vCPUs,_with_the_last_two_starting_from_r²SCAN's_orbitals": {"the start in PBEsol": 248, "r²SCAN": 370, "LAK": 376, "HSE06": 2490}, "run_times": ["r²SCAN ground state, with core levels and field gradients, in VASP, 2 runs (170 to 171 atoms): 597 to 662 s each on 16 vCPUs (AMD EPYC, Intel Xeon).", "single points with a core hole in r²SCAN, then LAK, then HSE06, in VASP, 2 runs (170 atoms): 3,445 to 3,526 s each on 16 vCPUs (Intel Xeon).", "LAK ground state, with core levels and field gradients, in VASP (170 atoms): 831 s on 16 vCPUs (AMD EPYC).", "HSE06 ground state, with core levels and field gradients, in VASP (170 atoms): 3,670 s on 16 vCPUs (AMD EPYC)."]}